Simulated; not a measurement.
{"conductor": "Rh (fcc)", "space_group": "Fm-3m (225)", "shape": "a free-standing (100) film", "atoms_in_the_bare_cut's_repeat": "Rh5", "nominal_thickness_nm_at_r²SCAN's_lattice": 0.95, "series": ["The (100) films of Rh (fcc)"], "about": "The ballistic conductance counts the channels that are open along the current, with the atoms at rest. It's the most that this perfect periodic structure could pass, with ideal contacts, and isn't a resistivity: a real line conducts far less once it's longer than a mean free path, and roughness can scatter its surface's states most.", "method": "Plane-wave PAW DFT in VASP, in r²SCAN, PBEsol, RPBE and PBEsol+SOC, at 450 eV, with the datasets Rh_pv, about 15 Å of vacuum and no dipole correction. The structure is r²SCAN's, and in PBEsol and RPBE it's scaled evenly to that method's own bulk volume, without being relaxed again. PBEsol+SOC adds spin–orbit coupling to PBEsol's converged potential, without further self-consistency. The self-consistent run, which gives the work function, has a Gaussian smearing of 0.06 eV, and k-points that span 60 Å or more. In its fixed potential we took the bands and their slopes at 1305 k-points in r²SCAN, on a mesh that is 3 times as fine near the Fermi level. Our own script then continued each level linearly across its cell of that mesh, found the chemical potential at 300 K, and averaged the number of open channels over the electrons' energies. The bulk's values are calculated likewise, along the same direction. The nominal thickness is that of a layer that holds the conductor's atoms at the bulk's mean volume for an atom. The excess energy is at 0 K, over as much of the bulk crystal as its atoms make. 1 fΩ m² is 10⁻¹⁵ Ω m², and one quantum is 77.5 µS.", "structure_found_by": "It's a flat cut through the crystal. It keeps r²SCAN's bulk lattice along its plane, in the shortest repeat. PBEsol relaxed all its atoms, both as cut and from a shaken start with no symmetry. The shaken one ended no lower, to within 4 meV, so r²SCAN then relaxed the other. Longer repeats and other packings weren't searched, so it needn't be the lowest form, and a real film might reconstruct or break up. r²SCAN's relaxation has 0.1 eV of smearing, and k-points that span 40 Å or more. With those it also tried a start with parallel moments and one with mixed signs. No moment of 0.1 μB stayed that lowers the cell by 3 meV, so the final runs start with no spin.", "tests": "Our sums gave free electrons' exact conductance within 1% in one, two and three dimensions, but they can miscount at a node or a small gap, usually upwards, unless the mesh there is very fine. Several metals' bulk conductances are within about 1% of those that a second code, our DFT code, gave by another method, and CoSi's and CuAl2's within 3%. A finer mesh moved most tested bulks' by at most about 1%. In seven films, of Cu, Ru, Mo, NiAl, MoP, CoSi and NbAs, a cutoff of 600 eV, 5 Å more vacuum, denser k-points or a finer mesh for the bands moved r²SCAN's conductance by at most 1.1%, its excess energy by 0.4% and its work function by 0.03 eV (0.7%). ", "lab_check": "The conductance hasn't been checked against measurements. The work functions missed our check, on 24 clean faces of ten elements, in films of 1.5 nm or more, against Derry, Kern and Worth's recommended values (as arXiv:1902.07811 quotes them). On average r²SCAN's were 0.28 eV (5.9%) off, PBEsol's 0.20 eV (4.2%) and RPBE's 0.41 eV (8.7%), mostly too low, where our mark was 5%. Their changes between faces were 38 to 43% off, against a mark of 35%, though about 89% had the right sign.", "results": {"r²SCAN": {"ballistic_conductance_along": {"[011]": {"in_quanta_of_2e2_over_h_per_nm_of_width": 21.5, "per_area_of_the_cross_section_per_fOhm_m2": 1.75, "the_bulk's_per_fOhm_m2": 2.31, "over_the_bulk's": 0.759, "quanta_with_the_chemical_potential_shifted_by_eV": {"-0.2": 22.9, "-0.1": 22.0, "+0.1": 23.2, "+0.2": 23.1}, "conductivity_over_the_bulk's_if_all_states_had_one_lifetime": 0.588}, "[001]": {"in_quanta_of_2e2_over_h_per_nm_of_width": 23.1, "per_area_of_the_cross_section_per_fOhm_m2": 1.88, "the_bulk's_per_fOhm_m2": 2.38, "over_the_bulk's": 0.791, "quanta_with_the_chemical_potential_shifted_by_eV": {"-0.2": 24.6, "-0.1": 23.6, "+0.1": 24.6, "+0.2": 24.2}, "conductivity_over_the_bulk's_if_all_states_had_one_lifetime": 0.588}}, "density_of_states_at_the_chemical_potential_per_eV_and_atom_of_the_conductor": 1.3, "the_bulk's_density_of_states": 1.23, "work_function_eV": 5.12, "excess_energy_eV_per_atom": 0.474, "excess_energy_per_nominal_surface_J_m2": 2.62}, "PBEsol": {"lengths_scaled_by": 0.9935, "ballistic_conductance_along": {"[011]": {"in_quanta_of_2e2_over_h_per_nm_of_width": 21.8, "per_area_of_the_cross_section_per_fOhm_m2": 1.79, "the_bulk's_per_fOhm_m2": 2.33, "over_the_bulk's": 0.769, "quanta_with_the_chemical_potential_shifted_by_eV": {"-0.2": 23.4, "-0.1": 22.3, "+0.1": 23.8, "+0.2": 23.8}, "conductivity_over_the_bulk's_if_all_states_had_one_lifetime": 0.594}, "[001]": {"in_quanta_of_2e2_over_h_per_nm_of_width": 23.3, "per_area_of_the_cross_section_per_fOhm_m2": 1.91, "the_bulk's_per_fOhm_m2": 2.39, "over_the_bulk's": 0.8, "quanta_with_the_chemical_potential_shifted_by_eV": {"-0.2": 24.7, "-0.1": 23.7, "+0.1": 25.3, "+0.2": 25.0}, "conductivity_over_the_bulk's_if_all_states_had_one_lifetime": 0.594}}, "density_of_states_at_the_chemical_potential_per_eV_and_atom_of_the_conductor": 1.36, "the_bulk's_density_of_states": 1.24, "work_function_eV": 5.23, "excess_energy_eV_per_atom": 0.502, "excess_energy_per_nominal_surface_J_m2": 2.81}, "RPBE": {"lengths_scaled_by": 1.0128, "ballistic_conductance_along": {"[011]": {"in_quanta_of_2e2_over_h_per_nm_of_width": 21.5, "per_area_of_the_cross_section_per_fOhm_m2": 1.73, "the_bulk's_per_fOhm_m2": 2.26, "over_the_bulk's": 0.766, "quanta_with_the_chemical_potential_shifted_by_eV": {"-0.2": 22.9, "-0.1": 22.0, "+0.1": 23.1, "+0.2": 22.9}, "conductivity_over_the_bulk's_if_all_states_had_one_lifetime": 0.583}, "[001]": {"in_quanta_of_2e2_over_h_per_nm_of_width": 23.0, "per_area_of_the_cross_section_per_fOhm_m2": 1.85, "the_bulk's_per_fOhm_m2": 2.33, "over_the_bulk's": 0.796, "quanta_with_the_chemical_potential_shifted_by_eV": {"-0.2": 24.3, "-0.1": 23.6, "+0.1": 24.6, "+0.2": 23.8}, "conductivity_over_the_bulk's_if_all_states_had_one_lifetime": 0.583}}, "density_of_states_at_the_chemical_potential_per_eV_and_atom_of_the_conductor": 1.52, "the_bulk's_density_of_states": 1.38, "work_function_eV": 4.91, "excess_energy_eV_per_atom": 0.393, "excess_energy_per_nominal_surface_J_m2": 2.12}, "PBEsol+SOC": {"lengths_scaled_by": 0.9935, "ballistic_conductance_along": {"[011]": {"in_quanta_of_2e2_over_h_per_nm_of_width": 20.6, "per_area_of_the_cross_section_per_fOhm_m2": 1.69, "the_bulk's_per_fOhm_m2": 2.28, "over_the_bulk's": 0.739, "quanta_with_the_chemical_potential_shifted_by_eV": {"-0.2": 22.4, "-0.1": 21.7, "+0.1": 21.4, "+0.2": 21.2}, "conductivity_over_the_bulk's_if_all_states_had_one_lifetime": 0.546}, "[001]": {"in_quanta_of_2e2_over_h_per_nm_of_width": 22.0, "per_area_of_the_cross_section_per_fOhm_m2": 1.8, "the_bulk's_per_fOhm_m2": 2.35, "over_the_bulk's": 0.768, "quanta_with_the_chemical_potential_shifted_by_eV": {"-0.2": 23.5, "-0.1": 23.0, "+0.1": 22.7, "+0.2": 22.2}, "conductivity_over_the_bulk's_if_all_states_had_one_lifetime": 0.546}}, "density_of_states_at_the_chemical_potential_per_eV_and_atom_of_the_conductor": 1.38, "the_bulk's_density_of_states": 1.24}}, "agreement_on_the_conductance_per_area": {"[011]": {"range_across_methods_as_percent_of_their_mean": 6, "it_is": "below the bulk's in every method"}, "[001]": {"range_across_methods_as_percent_of_their_mean": 6, "it_is": "below the bulk's in every method"}}, "inside_the_film": {"about": "In r²SCAN. The shares of the conductance along [011] weigh each state by its projections on the atoms' spheres, which favour d orbitals.", "layers": 5, "spacings_of_the_top_layers_in_the_bulk_and_here_A": [[1.902, 1.812], [1.902, 1.918], [1.902, 1.918]], "percent_of_the_conductance_by_layer_from_the_top": [["Rh", 21.1], ["Rh", 20.6], ["Rh", 16.6], ["Rh", 20.6], ["Rh", 21.1]]}, "structure_in_r²SCAN": {"repeat_A": [[2.6902, 0.0, 0.0], [0.0, 2.6902, 0.0]], "currents'_directions": {"[011]": [1.0, 0.0, 0.0], "[001]": [0.707, 0.707, 0.0]}, "atoms_A": [["Rh", 0.0, 0.0, 7.57], ["Rh", 1.345, 1.345, 9.382], ["Rh", 0.0, 0.0, 11.3], ["Rh", 1.345, 1.345, 13.218], ["Rh", 0.0, 0.0, 15.03]]}, "run_times": ["r²SCAN relaxation of a bulk crystal, in VASP, 2 runs (1 atoms): 15 to 30 s each on 16 vCPUs (AMD EPYC).", "r²SCAN bands of a bulk crystal, in VASP (1 atoms): 231 s on 16 vCPUs (Intel Xeon).", "PBEsol relaxation of a bulk crystal, in VASP, 2 runs (1 atoms): 5 to 12 s each on 16 vCPUs (AMD EPYC).", "PBEsol bands of a bulk crystal, in VASP (1 atoms): 99 s on 16 vCPUs (AMD EPYC).", "RPBE relaxation of a bulk crystal, in VASP, 2 runs (1 atoms): 14 to 16 s each on 16 vCPUs (AMD EPYC).", "RPBE bands of a bulk crystal, in VASP (1 atoms): 103 s on 16 vCPUs (AMD EPYC).", "PBEsol bands with spin–orbit coupling of a bulk crystal, in VASP (1 atoms): 323 s on 16 vCPUs (AMD EPYC).", "PBEsol relaxation of a film, in VASP, 2 runs (5 atoms): 47 to 142 s each on 16 vCPUs (AMD EPYC).", "r²SCAN relaxation of a film, in VASP (5 atoms): 184 s on 16 vCPUs (AMD EPYC).", "r²SCAN single point of a film, in VASP, 2 runs (5 atoms): 261 to 303 s each on 16 vCPUs (AMD EPYC).", "r²SCAN bands of a film, in VASP (5 atoms): 1,955 s on 16 vCPUs (AMD EPYC).", "r²SCAN single point of a bulk crystal, in VASP (1 atoms): 55 s on 16 vCPUs (AMD EPYC).", "PBEsol bands of a film, in VASP (5 atoms): 863 s on 16 vCPUs (Intel Xeon).", "PBEsol single point of a bulk crystal, in VASP (1 atoms): 31 s on 16 vCPUs (AMD EPYC).", "RPBE bands of a film, in VASP (5 atoms): 765 s on 16 vCPUs (AMD EPYC).", "RPBE single point of a bulk crystal, in VASP (1 atoms): 21 s on 16 vCPUs (AMD EPYC).", "PBEsol bands with spin–orbit coupling of a film, in VASP (5 atoms): 3,002 s on 16 vCPUs (Intel Xeon)."]}